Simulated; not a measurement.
{"formula": "InAs", "space_group": "F-43m", "property": "surface energy and band edges", "of": {"face": "(3 1 1)", "terminations": ["In, with As at 0.46 Å beneath it as cut", "As, with In at 0.46 Å beneath it as cut"]}, "method": {"name": "r²SCAN+rVV10 on a slab", "program": "dft"}, "notes": ["The cut breaks 9.8 In–As (2.63 Å) bonds per nm², for the two new faces together.", "The slab's two sides differ, so its energy and stress are their means, and any pair of numbers is in the order of the terminations.", "The slab is bare and stoichiometric. A learned potential (PET-OMat) chose its cut."], "caution": "Some of these results are doubtful; see the notes after them.", "values": {"mean_surface_energy_J_per_m2": null, "ionisation_energy_eV": null, "electron_affinity_eV": null}, "structure": {"cell": {"a": 6.083}, "sites": [["In", "4a", 0, 0, 0], ["As", "4c", 0.25, 0.25, 0.25]], "relaxed_in": "r²SCAN+rVV10", "starting_structure": "a measured one from the Crystallography Open Database", "slab": {"atoms": 48, "thickness_A": 22.0, "surface_cell": {"a": 7.45, "b": 8.6, "gamma": 73.2}}}, "measured": ["The measured ionisation energy is 5.42 eV, on the (110) face (quoted by Cipriano et al., Nanoscale, 2020).", "The measured electron affinity is 4.9 eV (quoted by Smołka et al., Materials, 2022).", "A measured value depends on the face, and on how clean and flat the surface was."], "ground_state": {"method": "r²SCAN+rVV10", "program": "dft", "energy_above_hull_meV_per_atom": 0, "magnetic_order": "none"}, "notes_on_the_results": {"notes": ["As cut, the slab seems to have an electric field inside, from a polar cut or from charge that passes between its sides, and it wasn't relaxed. Another termination of this face needn't have one. Such a field tilts a slab's levels, and makes its energy depend on its thickness. So its figures are unreliable, and none is given as a value.", "The remaining notes are on the crystal's structure and ground state.", "In r²SCAN+rVV10, a gap as narrow as this crystal's is often half the real one, or less."], "on_the_method": {"known_error": "None applies, since it gives no value."}}, "run_times": {"this_property": ["The learned potential PET-OMat, first guess at the structure, which DFT may not use (2 atoms): 12 s on 4 vCPUs (AMD EPYC).", "The learned potential PET-OMat, screening and relaxations of candidate slabs, 4 runs (at most 128 atoms): from 22 s (1 face) to 79 s (7 faces) on 16 vCPUs, summing to 2.7 min.", "r²SCAN+rVV10 relaxation in a fixed cell, 4 runs (cell with vacuum): from 63 s (14 atoms, 24 k-points, 4 steps) to 3.4 min (20 atoms, 24 k-points, 5 steps) on 16 vCPUs, summing to 7.7 min.", "r²SCAN+rVV10 single point, 11 runs: from 4 s (2 atoms, 490 k-points) to 59 s (4 atoms, 1,976 k-points) on 4 vCPUs (AMD EPYC), summing to 3.9 min.", "r²SCAN+rVV10 single point, 9 runs: from 14 s (12 atoms, 169 k-points, cell with vacuum) to 20 min (48 atoms, 56 k-points, cell with vacuum) on 16 vCPUs, summing to 29 min.", "r²SCAN+rVV10 single point with band energies, 2 runs (cell with vacuum): 54 s (20 atoms, 35 k-points, bands at 26 k-points) and 1.9 min (28 atoms, 25 k-points, bands at 16 k-points) on 16 vCPUs.", "r²SCAN+rVV10 single point with band energies (2 atoms, 7×7×7 k-mesh, bands at 1 k-point): 2 s on 4 vCPUs (AMD EPYC).", "HSE06 single point with band energies, 2 runs (2 atoms, 7×7×7 k-mesh): 31 s (bands at 1 k-point) and 31 s (bands at 2 k-points) on 16 vCPUs (Intel Xeon).", "HSE06 single point, 2 runs (cell with vacuum): 1.8 min (14 atoms, 12 k-points) and 2.5 min (20 atoms, 9 k-points) on 16 vCPUs (AMD EPYC).", "Together these used 13 vCPU-hours.", "These runs were for 5 cuts of its faces together."]}}